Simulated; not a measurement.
{"formula": "NaPb2MnF11", "space_group": "C2/m", "property": "relaxed structure and formation energy", "method": {"name": "r²SCAN+U (U = 1.7 eV on Mn)", "program": "dft", "known_error": "On oxides and halides with a U in our tests, it missed measured formation enthalpies by 0.03 eV per atom and volumes by 1% on average. Its competing phases and elements may have used any of our builds. Put on one zero, their energies agreed within 0.13 meV per atom in nine of ten, but about one magnetic run in fifty ended in another state."}, "notes": ["The values with spin–orbit coupling rest on a further run, with no atom moved and the spins started along c. All the others leave it out. In our tests on four compounds of Pb, formation energies lay 0.12 eV per atom below measured enthalpies on average without the coupling, and 0.03 below with it.", "The hull is built from a list of measured and predicted phases of these elements, in the same method. Most of those were relaxed by a learned potential and then loosely by DFT, which in a few left the potential's cell as it was.", "The energies of the metals with a U, and of O₂, F₂ and Cl₂, each have a shift that is fitted to measured formation enthalpies.", "In our tests on fluorides of Cr and Co, the method favoured the metal's higher valence by about 0.2 eV per metal atom, which bears on the energy above the hull.", "A label such as F1 counts that element's sites, in the structure's order.", "The formation energy is relative to bcc Na, fcc Pb, Mn's fitted energy and F₂'s fitted energy.", "Our list of phases has no other structure of this formula, so none was compared.", "Its gap is called direct or indirect in the zone of the magnetic cell, which is twice as large as the crystal's primitive cell and folds its bands.", "In our tests on five chlorides and bromides, the gap in r²SCAN with a U was up to 1.5 eV too narrow. We have tested no fluoride, whose gap may be several eV too narrow.", "r²SCAN+U can choose the wrong magnetic order, or give one to a crystal that really has none."], "caution": "Some of these results are doubtful; see the notes after them.", "values": {"formation_energy_eV_per_atom": -2.437, "energy_above_hull_meV_per_atom": 82, "band_gap_eV": 0.64, "gap_is_direct": false, "least_direct_gap_eV": 0.65, "density_g_per_cm3": 5.09, "volume_Å3_per_atom": 15.24, "magnetic_order": "antiferromagnetic", "kind_of_order_is_decided_in_this_method": true, "net_moment_μB_per_formula_unit": 0.0, "formation_energy_with_spin_orbit_eV_per_atom": -2.396, "band_gap_with_spin_orbit_eV": 0.66, "dimensions_of_bonding": 3, "is_polar": false, "nearest_neighbours_Å": {"Pb–F": 2.02, "Mn–F": 2.07, "Na–F": 2.2}, "neighbours": {"Na": "8 F (2 at 2.20, 2 at 2.21 and 4 at 2.78 Å) [distorted NaF₈ hexagonal bipyramid]", "Pb": "7 F at 2.02 to 2.21 Å [PbF₇ pentagonal bipyramid]", "Mn": "6 F (2 at 2.07 and 4 at 2.09 Å) [MnF₆ octahedron, angles 81 to 99°]", "F1": "2 Pb at 2.15 Å (180° apart)", "F2": "1 Na at 2.21 Å and 2 Pb at 2.21 Å", "F3": "1 Pb at 2.07 Å and 1 Mn at 2.07 Å (Pb–F–Mn 173°)", "F4": "1 Pb at 2.02 Å and 1 Na at 2.20 Å", "F5": "1 Mn at 2.09 Å, 1 Pb at 2.14 Å (Mn–F–Pb 145°) and 1 Na at 2.78 Å"}, "shortest_distances_of_other_pairs_Å": {"Pb–Pb": 3.71, "Na–Pb": 3.89}, "lowest_mixture_of_other_formulas": [{"formula": "Na2MnF6", "space_group": "P4_2/mnm", "share_of_atoms": 0.3, "formation_energy_eV_per_atom": -2.852, "structure_is_from": "OQMD"}, {"formula": "PbF3", "space_group": "C2/m", "share_of_atoms": 0.267, "formation_energy_eV_per_atom": -2.327, "structure_is_from": "our own calculations"}, {"formula": "PbMnF6", "space_group": "R-3m", "share_of_atoms": 0.267, "formation_energy_eV_per_atom": -2.612, "structure_is_from": "our own calculations"}, {"formula": "PbF4", "space_group": "I4_1/amd", "share_of_atoms": 0.167, "formation_energy_eV_per_atom": -2.075, "structure_is_from": "OQMD"}], "energy_above_that_mixture_meV_per_atom": 82}, "structure": {"cell": {"a": 9.324, "b": 6.843, "c": 8.013, "beta": 116.55}, "sites": [["Na", "2a", 0, 0, 0], ["Pb", "4i", 0.4958, 0, 0.7665], ["Mn", "2c", 0, 0, 0.5], ["F", "2d", 0, 0.5, 0.5], ["F", "4g", 0, 0.3233, 0], ["F", "4i", 0.2477, 0, 0.6488], ["F", "4i", 0.2622, 0, 0.1045], ["F", "8j", 0.0154, 0.1988, 0.31]], "relaxed_in": "r²SCAN+U (U = 1.7 eV on Mn)", "before_relaxation": {"source": "a calculated one from the Open Quantum Materials Database", "space_group": "C2/m", "cell": {"a": 8.902, "b": 6.775, "c": 7.773, "beta": 117.92}, "sites": [["Na", "2a", 0, 0, 0], ["Pb", "4i", 0.4707, 0, 0.7544], ["Mn", "2c", 0, 0, 0.5], ["F", "2d", 0, 0.5, 0.5], ["F", "4g", 0, 0.3089, 0], ["F", "4i", 0.2009, 0, 0.7262], ["F", "4i", 0.2644, 0, 0.1111], ["F", "8j", 0.0838, 0.1781, 0.3871]]}}, "notes_on_the_results": {"notes": ["DFT reaches this structure both by itself and after a learned potential has taken the relaxation's first steps. No distortion of lower symmetry was looked for, except any that an order of spins or orbitals brings, so the crystal may be unstable against one.", "The crystal's relaxation moved far from the starting structure.", "Through its 8 F, Na shares edges with 4 Pb and 2 Mn, and corners with 2 Pb. Through its 7 F, Pb shares edges with 2 Na and 1 Pb, and corners with 1 Na, 1 Pb and 3 Mn. Through its 6 F, Mn shares edges with 2 Na, and corners with 6 Pb.", "The PbF₄ in the mixture lies 20 meV per atom below a measured form, which is in space group I4/mmm (COD 1528583).", "Occupations of the d shells' natural orbitals, out of 1 for each spin, with U = 1.7 eV on Mn: Mn, majority 1.00 × 2, 0.99, 0.97, 0.92 and minority 0.08, 0.07, 0.03, 0.02 × 2.", "Spin–orbit coupling changes the gap by at most a third, and on average narrows the direct gaps by under a third of the least one, so the bands are taken not to be inverted by it."]}, "run_times": {"relaxation_and_ground_state": ["The learned potential PET-OMat, first guess at the structure, which DFT may not use (15 atoms): 9 s on 4 vCPUs (AMD EPYC).", "r²SCAN+U single point, 9 runs (15 atoms): from 24 s (48 k-points, spin-polarised) to 46 s (144 k-points, light settings) on 4 vCPUs (Intel Xeon), summing to 5.1 min.", "r²SCAN+U single point, 32 runs (spin-polarised): from 5 s (15 atoms, 96 k-points, light settings) to 53 s (30 atoms, 210 k-points) on 16 vCPUs, summing to 11 min.", "r²SCAN+U search for the lowest filling of the orbitals, 2 runs (15 atoms, spin-polarised, light settings): 20 s (12 k-points) and 21 s (16 k-points) on 4 vCPUs (Intel Xeon).", "r²SCAN+U relaxation, 8 runs (spin-polarised): from 10 s (15 atoms, 64 k-points, 3 steps) to 3.1 min (30 atoms, 90 k-points, 17 steps) on 16 vCPUs (Intel Xeon), summing to 5.8 min.", "r²SCAN+U single point with band energies, 3 runs (30 atoms, spin-polarised): from 19 s (30 k-points, bands at 14 k-points) to 1.9 min (100 k-points, bands at 114 k-points) on 16 vCPUs (Intel Xeon), summing to 2.7 min.", "r²SCAN+U+SOC single point with band energies, 2 runs (30 atoms, 30 k-points): 42 s (bands at 14 k-points) and 88 s (with a search for the band edges over many further k-points) on 16 vCPUs (Intel Xeon).", "Together these used 6.2 vCPU-hours."]}}